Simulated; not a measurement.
{"formula": "Cr2O3", "space_group": "R-3c", "property": "relaxed structure and ground state", "method": {"name": "r²SCANh", "program": "dft", "in_general": "The crystal is relaxed with density functional theory in a plane-wave PAW code, using r²SCANh, a hybrid of r²SCAN with a tenth of exact exchange, with spin. DFT starts from a learned potential's guess (PET-MAD or PET-OMat) where that lies near the starting structure, and from the starting structure too where the guess goes far. A few collinear magnetic orders are tried wherever a moment survives, and the relaxation keeps the starting symmetry unless such an order lowers it. All this is at 0 K, for perfectly ordered crystals, without zero-point energy, spin–orbit coupling, a Hubbard U or long-range dispersion forces. Here r²SCAN relaxes each crystal first and searches its magnetic orders. r²SCANh then relaxes it again on a coarser k-mesh, and its energy is corrected to the usual mesh by the change that r²SCAN shows between the two. That leaves an error of about 2 meV per atom in an insulator, and up to 20 in a metal. Where both functionals give a crystal no moments and a gap of over 0.15 eV, and r²SCAN shows that the coarser mesh displaces its structure, that is corrected in the same way."}, "values": {"volume_Å3_per_atom": 9.6, "density_g_per_cm3": 5.26, "formation_energy_eV_per_atom": -2.517, "band_gap_eV": 3.99, "least_direct_gap_eV": 4.05, "magnetic_order": "antiferromagnetic", "net_spin_moment_μB_per_formula_unit": 0.0, "largest_atomic_spin_moment_μB": 2.4}, "structure": {"cell": {"a": 4.946, "c": 13.593}, "sites": [["Cr", "12c", 0, 0, 0.1527], ["O", "18e", 0.3061, 0, 0.25]], "relaxed_in": "r²SCANh", "starting_structure": "a measured one from the Crystallography Open Database", "before_relaxation": {"space_group": "R-3c", "cell": {"a": 4.957, "c": 13.592}, "sites": [["Cr", "12c", 0, 0, 0.1525], ["O", "18e", 0.3057, 0, 0.25]]}}, "measured": ["Measured at an unlisted temperature: a = 4.957 Å and c = 13.592 Å (Sawada, Materials Research Bulletin, 1994; COD 9015000). The relaxed volume is 0.4% smaller. In the measured cell, the relaxed fractional coordinates put every atom within 0.01 Å of its measured place."], "notes_on_the_results": {"notes": ["Relaxed Cr₂O₃: space group R-3c, 10 atoms in the primitive cell, 9.60 Å³ per atom, 5.26 g/cm³", "Neighbours: Cr has 6 O (3 at 1.96 and 3 at 2.01 Å) [CrO₆ octahedron, angles 81 to 99°]. O has 4 Cr (2 at 1.96 and 2 at 2.01 Å). The shortest Cr–Cr distance is 2.65 Å.", "Formation energy: −2.517 eV per atom, from antiferromagnetic bcc Cr (space group Im-3m) and O₂ molecules.", "Magnetism: antiferromagnetic, with no net moment. Spins are opposed in all of the Cr–Cr pairs at 2.65 Å and in all at 2.88 Å. The spins form alternating (012) layers, 1.4 to 2.2 Å apart. The moments within atomic spheres, whose radii are about 0.4 of each atom's shortest bond and so grow with it, are Cr ±2.40 μB. r²SCAN searched the magnetic orders from 12 collinear starts, and its best with opposed spins was then relaxed in r²SCANh, as were parallel spins. In r²SCANh it lies 56 meV per Cr below them. In r²SCAN itself, the best order with opposed spins lies 72 meV per Cr below parallel spins.", "r²SCAN had relaxed the crystal to 9.63 Å³ per atom.", "Band gap (r²SCANh): 3.99 eV, indirect, from a point near k = (0.19, 0.19, 0) to a point near k = (0, 0.37, 0.67). The least direct gap is 4.05 eV, at the zone-boundary point k = (0, 0.5, 1). On this structure r²SCAN's gap is 2.59 eV, and its least direct gap is 2.64 eV. Here k is in the reciprocal axes of the conventional cell."]}, "run_times": {"this_calculation": ["r²SCAN single point, 19 runs: from 2 s (10 atoms, 4×4×4 k-mesh, light settings) to 29 s (10 atoms, 432 k-points, spin-polarised) on 4 vCPUs, summing to 3.1 min.", "r²SCAN relaxation, 2 runs (10 atoms, spin-polarised, 6 steps): 28 s (108 k-points) and 44 s (98 k-points) on 4 vCPUs (Intel Xeon).", "r²SCAN relaxation (20 atoms, 60 k-points, spin-polarised, 6 steps): 23 s on 16 vCPUs (Intel Xeon).", "r²SCANh single point, 4 runs (10 atoms, 4×4×4 k-mesh, spin-polarised): 21 to 36 s each on 16 vCPUs (Intel Xeon), summing to 1.8 min.", "PBEsol+U single point, 2 runs (10 atoms, 3×3×3 k-mesh, spin-polarised): 3 s each on 4 vCPUs (Intel Xeon).", "r²SCANh relaxation, 2 runs (10 atoms, 4×4×4 k-mesh, spin-polarised, 4 steps): 76 s to 2.3 min each on 16 vCPUs (Intel Xeon).", "r²SCAN single point with band energies (10 atoms, 432 k-points, bands at 92 k-points, spin-polarised): 14 s on 16 vCPUs (Intel Xeon).", "r²SCAN single point with band energies, 2 runs (10 atoms, 432 k-points, spin-polarised): 30 s (bands at 31 k-points) and 32 s (bands at 12 k-points) on 4 vCPUs (Intel Xeon).", "r²SCANh single point with band energies (10 atoms, 108 k-points, bands at 4 k-points, spin-polarised): 2.2 min on 16 vCPUs (Intel Xeon).", "Together these used 2.6 vCPU-hours."]}}